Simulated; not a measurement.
{"formula": "SrTiO3", "space_group": "I4/mcm", "property": "band gap's change with temperature", "method": {"name": "the non-adiabatic theory of Allen, Heine and Cardona, with r²SCAN's electrons and harmonic phonons from displaced atoms in a supercell", "program": "VASP 6.6.1, with our DFT code for the Born charges and the electronic permittivity; UPET 0.3.1 for the learned potentials; phonopy 4.13.0 to test the phonons; and our own scripts for the force constants, the longest polar waves and Fröhlich's estimate", "known_error": "In our tests on tetrahedral group IV, III–V and II–VI semiconductors, 12 slopes near 300 K were typically 12% off measurement, mostly too gentle, and 15 zero-point shifts 40% off (most against the values in Miglio et al., arXiv:2011.12765), mostly too large in size, but other crystals may err far more: in LiH the method missed nearly all of the gap's measured fall from 0 to 300 K."}, "notes": ["Each shift, and each change of the cell, is from the static crystal, whose atoms are at rest. A band edge's shift is positive upward in energy. The edges' wave vectors are the ground state's, and a real or warm crystal may order its valleys otherwise. Excitons, spin–orbit coupling and the phonons' anharmonicity are left out.", "The phonons were calculated in one supercell, of 160 atoms and with one wave vector for its electrons, and interpolated to a mesh of 14×14×14, with a correction for longer polar waves.", "A broadening of the levels by 20 meV leaves the polar phonons' part of the slope unsure by about 20%, and usually too steep.", "Fröhlich's binding, αħω, is what the field of the polar phonons alone would give a carrier at its band edge, and is only for comparison. Its mass is the square of the mean of √m over directions and over the edge's bands, a polar phonon's energy from the edge.", "The remaining notes are on the crystal's structure and ground state.", "The gap in r²SCAN is typically 20 to 30% too narrow, by our tests."], "caution": "Some of these results are doubtful; see the notes after them.", "structure": {"cell": {"a": 5.518, "c": 7.827}, "sites": [["Sr", "4b", 0, 0.5, 0.25], ["Ti", "4c", 0, 0, 0], ["O", "4a", 0, 0, 0.25], ["O", "8h", 0.2333, 0.7333, 0]], "relaxed_in": "r²SCAN", "starting_structure": "a calculated one from the Materials Project"}, "values": {"slope_at_300_K_meV_per_K": null, "zero_point_shift_meV": null, "shift_at_300_K_meV": null, "change_from_0_to_300_K_meV": null, "band_gap_at_300_K_in_r²SCAN_eV": null, "by_vibrations_at_a_fixed_lattice": {"slope_at_300_K_meV_per_K": 0.23, "zero_point_shift_meV": -370, "shift_at_300_K_meV": -291}, "valence_edge_at_a_fixed_lattice": {"at": "Γ", "slope_at_300_K_meV_per_K": 0.04, "zero_point_shift_meV": 244, "shift_at_300_K_meV": 229}, "conduction_edge_at_a_fixed_lattice": {"at": "Γ", "slope_at_300_K_meV_per_K": 0.26, "zero_point_shift_meV": -126, "shift_at_300_K_meV": -62}, "frohlich_coupling": {"hole": 3.2, "electron": 2.1}, "frohlich_binding_meV": {"hole": 275, "electron": 180}, "frohlich_mass_m_e": {"hole": 2.0, "electron": 0.87}, "mean_electronic_permittivity": 5.6, "mean_static_permittivity": null, "mean_polar_phonon_meV": 87, "mean_phonon_meV": 40, "rms_displacement_along_one_axis_pm": {"O": {"0 K": 5.9, "300 K": 8.7}, "Ti": {"0 K": 3.9, "300 K": 6.7}, "Sr": {"0 K": 4.1, "300 K": 8.2}}}, "measured": ["The measured band gap is 3.25 eV, at an unstated temperature, for the crystal whose published structure has space group Pm-3m (quoted by Ricca and Aschauer, arXiv:2202.01073, 2022).", "The measured zero-point shift of the gap is −336 meV, from extrapolating the gap's dependence on temperature, for the crystal whose published structure has space group Pm-3m (quoted by Miglio et al., arXiv:2011.12765, 2020).", "A measured gap includes the effects of vibrations and of spin–orbit coupling, which usually narrow it, and an optical one is lower again by the exciton's binding. Where the gap is indirect, a value that isn't said to be direct or indirect may be the lowest direct gap.", "Measured on SrTiO3 (Pm-3m): electronic permittivity 6.1 (refractive index squared).", "Measured on SrTiO3 (Pm-3m): electronic permittivity 5.8 (powder, infrared reflectivity fit).", "Measured on SrTiO3 (Pm-3m): electronic permittivity 6.2 (from n squared)."], "ground_state": {"method": "r²SCAN", "program": "our DFT code", "energy_above_hull_meV_per_atom": 0, "band_gap_eV": 2.31, "magnetic_order": "none"}, "notes_on_the_results": {"notes": ["Relaxed again for the vibrations, in the same cell, the atoms move by up to 0.04 Å.", "The crystal distorts, or has imaginary modes at rest or under a slight strain, in the learned potential PET-OMAD, which relaxes the structure in place of DFT.", "The thermal expansion is left out, since in the learned potential PET-MAD, which relaxes the structure in place of DFT, the crystal's phonons, averaged over its pulls and pushes, have an imaginary mode of 70i cm⁻¹.", "It may be unstable, or turn so under a slight strain, but a potential can also invent such a mode.", "Without the expansion there are no totals, and the values at a fixed lattice aren't those of a real crystal.", "Halving that mesh moves the shifts at 0 and 300 K by 15 and 12 meV, and the slope by 0.00 meV/K.", "In a first supercell, of 80 atoms, a phonon branch came out imaginary or nearly so between the calculated wave vectors, so the run was repeated in one of 160 atoms, whose result this is.", "In the first supercell the gap's shifts at a fixed lattice, at 0 and 300 K, were −367 and −287 meV, with a slope of +0.231 meV/K, and may be far off.", "In VASP's runs for the vibrations, the gap between the wave vectors of the ground state's edges is 2.36 eV before any shift.", "The gap's slope is positive here, in all or at a fixed lattice, and we haven't shown that this method gets any gap's widening right. Such a slope can hang on soft vibrations, which depend on the functional.", "The static permittivity comes out at about 1,200, but a soft vibration makes it too large to be sure of, so it isn't among the values."]}, "run_times": {"this_property": ["Our DFT code, r²SCAN single point (10 atoms, 5×5×5 k-mesh): 5 s on 4 vCPUs (AMD EPYC).", "Our DFT code, r²SCAN DFPT permittivity and Born charges with their ground state (10 atoms, 5×5×5 k-mesh, further k-points of its own for the field's response): 9 s on 16 vCPUs (AMD EPYC).", "The learned potential PET-OMAD, relaxation, and quasi-harmonic phonons in supercells (10-atom unit cell): 72 s on 4 vCPUs (AMD EPYC).", "The learned potential PET-MAD, relaxation, and quasi-harmonic phonons in supercells (10-atom unit cell): 97 s on 4 vCPUs (AMD EPYC).", "Our DFT code, r²SCAN single point with band energies, 6 runs (10 atoms, 75 k-points): from 4 s (bands at 26 k-points) to 7 s (bands at 24 k-points) on 4 vCPUs (AMD EPYC), summing to 31 s."]}}